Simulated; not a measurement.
{"formula": "Ba8IrAg2", "space_group": "C2/m", "property": "magnetic ground state among collinear orders", "method": {"name": "r²SCAN+rVV10", "program": "dft", "known_error": "On metals with no moment on V to Ni or in an f shell in our tests, it told rightly whether a magnet has a net moment or is an antiferromagnet in 4 of 7, gave moments to 7 of 18 that have no magnetic order, and made weak magnets' moments several times too large. Its competing phases and elements may have used any of our builds. Put on one zero, their energies agreed within 0.13 meV per atom in nine of ten, but about one magnetic run in fifty ended in another state."}, "notes": ["The moments are spins alone, and a site's is that within a sphere whose radius is about 0.4 of its atom's shortest bond.", "A label such as Ba2 counts that element's sites, in the structure's order.", "The values with spin–orbit coupling rest on a further run, with no atom moved and the spins started along c. All the others leave it out.", "The polarisation is averaged over about 0.1 eV.", "r²SCAN+rVV10 can give a metal moments that are too large, or that the real one lacks, and can choose the wrong order."], "caution": "Some of these results are doubtful; see the notes after them.", "structure": {"cell": {"a": 15.195, "b": 8.387, "c": 8.605, "beta": 90.89}, "sites": [["Ba", "4i", 0.1934, 0, 0.8984], ["Ba", "4i", 0.2953, 0, 0.4086], ["Ba", "8j", 0.0384, 0.2459, 0.2403], ["Ir", "2a", 0, 0, 0], ["Ag", "4i", 0.0918, 0, 0.5442]], "relaxed_in": "r²SCAN+rVV10", "starting_structure": "a calculated one from the Alexandria database"}, "values": {"magnetic_order": "ferromagnetic", "kind_of_order_is_decided_in_this_method": false, "net_moment_μB_per_formula_unit": 0.84, "magnetisation_T": 0.018, "site_moments_μB": {"Ba2": 0.05, "Ir": 0.05}, "spin_polarisation_at_fermi_level_percent": 1, "with_spin_orbit": {"net_spin_moment_μB_per_formula_unit": 0.93}, "without_it_on_the_same_k_points": {"net_spin_moment_μB_per_formula_unit": 0.95}, "list_of_orders": [{"order": "parallel spins", "energy_meV_per_magnetic_atom": 0}, {"order": "no moments", "energy_meV_per_magnetic_atom": 136}]}, "ground_state": {"method": "r²SCAN+rVV10", "program": "dft", "energy_above_hull_meV_per_atom": 52}, "notes_on_the_results": {"notes": ["By their coarse meshes of k-points, the list's energies can be several meV off.", "The magnetic order is undecided, since no order with opposed spins was tried. The values are for parallel spins.", "This is the lowest state found from two collinear starts. The list's distances and energies, per Ir, are from rougher runs with fewer k-points, on the structure relaxed from parallel spins. With the two compared states relaxed and with the full k-points, the best other state lies 128 meV per Ir higher. Most of the moment lies outside the spheres of the atoms that count as magnetic, so these energies aren't couplings between those atoms' spins."]}}